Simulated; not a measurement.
{"formula": "FeCoSi", "space_group": "P-3m1", "property": "Bader charges", "method": {"name": "r²SCAN, with Bader's analysis of the density", "program": "our DFT code", "known_error": "In our tests on over 100 crystals, our DFT code's and VASP's mean charges of an element differed by 0.01 e in the median, and by about 0.3 e at most, in perchlorates, where our DFT code's match a calculation with all the electrons."}, "notes": ["Sites are numbered by element in the order of the structure's list, and are given only where an element's atoms differ by 0.05 e or more.", "A Bader charge is not an oxidation state: in a salt it's usually smaller, and in an alloy it also counts how the atoms share the space.", "Our own script averages the atoms' charges, and gives any maximum of the density on a bond between two like atoms of a non-metal or metalloid to those atoms.", "Electrons between the atoms, as in an electride, count as an atom's unless the density has a maximum there.", "The remaining notes are on the crystal's structure and ground state.", "r²SCAN puts the magnetic metals Cr, Fe and Co too low in energy beside many of their compounds, so one that has been made can seem unstable, most of all where that element is among its competing phases.", "r²SCAN can give a metal moments that are too large, or that the real one lacks, and can choose the wrong order."], "values": {"mean_charges_e": {"Fe": 0.11, "Co": -0.36, "Si": 0.26}, "charges_of_unlike_sites_e": {"Fe1": 0.46, "Fe2": -0.25}, "mean_basin_volumes_Å3": {"Fe": 10.1, "Co": 10.9, "Si": 11.0}}, "structure": {"cell": {"a": 3.913, "c": 4.832}, "sites": [["Fe", "1a", 0, 0, 0], ["Fe", "1b", 0, 0, 0.5], ["Co", "2d", "1/3", "2/3", 0.17], ["Si", "2d", "1/3", "2/3", 0.6736]], "relaxed_in": "r²SCAN", "starting_structure": "a calculated one from the Materials Project"}, "ground_state": {"method": "r²SCAN", "program": "our DFT code", "energy_above_hull_meV_per_atom": 38, "magnetic_order": "ferromagnetic"}, "notes_on_the_results": {"notes": ["The remaining notes are on the crystal's structure and ground state.", "The crystal's relaxation began in space group Pnma with 12 atoms in the primitive cell, and didn't keep that symmetry, though it ended within 0.03 Å of some that it had lacked."]}, "run_times": {"this_property": ["Our DFT code, r²SCAN single point with Bader charges (24 atoms, 336 k-points, spin-polarised): 5.5 min on 16 vCPUs (Intel Xeon)."]}}